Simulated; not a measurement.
{"formula": "LiSi2B", "space_group": "P4_2/nmc", "property": "elastic stiffness", "method": {"name": "r²SCAN, from the stresses under strains of about 1% with the atoms relaxed, at 0 K", "program": "dft", "known_error": "In our tests of r²SCAN on semiconductors and insulators without moments, the bulk modulus was typically 6% from the measured one (167 crystals), and the shear modulus 4%, mostly too high (57)."}, "notes": ["The constants are the independent ones, in Voigt's notation, with x along a and y in the plane of a and b.", "The first three moduli are a polycrystal's, as Hill's means of Reuss's and Voigt's bounds, and they give the sound speeds and the Debye temperature. The hydrostatic bulk modulus is a single crystal's, in the limit of zero pressure. The minimum conductivity is Cahill's estimate of what vibrations alone would carry in the same solid fully disordered, at high temperature, and isn't the crystal's.", "An elastically stable crystal can still have unstable vibrations.", "The remaining notes are on the crystal's structure and ground state.", "The gap in r²SCAN is typically 20 to 30% too narrow, by our tests."], "structure": {"origin_choice": 2, "cell": {"a": 6.821, "c": 8.825}, "sites": [["Li", "8g", 0.25, 0.5037, 0.077], ["Si", "8g", 0.25, 0.0692, 0.3639], ["Si", "8g", 0.25, 0.5668, 0.6203], ["B", "8f", 0.5083, 0.4917, 0.25]], "relaxed_in": "r²SCAN", "starting_structure": "a calculated one from the Materials Project"}, "values": {"bulk_modulus_GPa": 109, "shear_modulus_GPa": 92.7, "young_modulus_GPa": 216, "poisson_ratio": 0.17, "elastically_stable": true, "elastic_constants_GPa": {"C11": 255, "C12": 29.0, "C13": 45.2, "C33": 229, "C44": 95.2, "C66": 71.5}, "density_g_per_cm3": 2.39, "hydrostatic_bulk_modulus_GPa": 109, "bulk_modulus_bounds_GPa": [109, 109], "shear_modulus_bounds_GPa": [91.7, 93.7], "universal_anisotropy_index": 0.11, "bulk_over_shear_modulus": 1.17, "young_moduli_along_x_y_z_GPa": [245, 245, 214], "linear_compressibilities_along_x_y_z_per_TPa": [3.01, 3.01, 3.18], "longitudinal_sound_speed_km_per_s": 9.85, "transverse_sound_speed_km_per_s": 6.23, "mean_sound_speed_km_per_s": 6.85, "debye_temperature_K": 871, "minimum_lattice_thermal_conductivity_W_per_m_K": 2.3}, "ground_state": {"method": "r²SCAN", "program": "dft", "energy_above_hull_meV_per_atom": 5, "magnetic_order": "none"}, "run_times": {"this_property": ["r²SCAN relaxation in a fixed cell for the elastic constants, 4 runs (32 atoms, 54 k-points, 5 steps): 11 to 16 s each on 16 vCPUs (AMD EPYC), summing to 56 s."]}}